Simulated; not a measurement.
{"formula": "CsHSi2O5", "space_group": "Pnma", "property": "orbital make-up of the electronic states", "method": {"name": "r²SCAN, with Löwdin's projections of the states", "program": "our DFT code", "known_error": "In our tests on 61 crystals, our DFT code and VASP agreed within 0.05 eV on a centre and 1 point on a share nine times in ten, but another choice of orbitals often changes a share by 10 to 60% of itself, and typically moves a centre by 0.1 eV, or by 0.3 for an early metal's d and 0.7 for a metal's p."}, "notes": ["Our DFT code projects the states on free atoms' orbitals, made orthogonal by Löwdin's method, and our own script averages over energy, so counts and shares are approximate.", "A shell's centre is the mean energy of the middle 80% of its filled states, over all its element's atoms, and its marks are the means around their 10% and 90% points. Its count includes its share of the bonds, so a formally empty shell has one too.", "What a shell has below the lowest energy that is counted, as in the 2s bands of N, O and F, is left out, so its count can be short.", "Energies are from the valence-band top, and states are counted down to −12 eV, or −17 for Cs 5p. A shell may have gaps between its marks, so its centre is a mean and needn't be a level. Weight in a distant band can pull a mark far out, and the centre too.", "The shares of the highest filled and the lowest empty state are means over any states that are degenerate with them. Those within 0.3 eV can differ, since a flatter band nearby can outweigh that state.", "The empty d shell of Cs isn't projected on, so the other atoms' shares take in part of that weight.", "These states are calculated without spin–orbit coupling, which would split Cs 5p.", "The remaining notes are on the crystal's structure and ground state.", "The gap in r²SCAN is typically 20 to 30% too narrow, by our tests."], "caution": "Some of these results are doubtful; see the notes after them.", "structure": {"cell": {"a": 4.984, "b": 8.84, "c": 12.866}, "sites": [["Cs", "4c", 0.0721, 0.25, 0.4436], ["H", "4a", 0, 0, 0], ["Si", "8d", 0.027, 0.5701, 0.1818], ["O", "4c", 0.4508, 0.25, 0.6556], ["O", "8d", 0.1036, 0.027, 0.0822], ["O", "8d", 0.221, 0.532, 0.2808]], "relaxed_in": "r²SCAN", "starting_structure": "a calculated one from the Materials Project"}, "values": {"filled_shells": {"Cs 5p": {"electrons_per_atom": 6.0, "centre_eV": -5.68, "lower_mark_eV": -5.9, "upper_mark_eV": -4.9}, "H 1s": {"electrons_per_atom": 0.4, "centre_eV": -5.88, "lower_mark_eV": -7.4, "upper_mark_eV": -4.7}, "Si 3p": {"electrons_per_atom": 0.9, "centre_eV": -4.59, "lower_mark_eV": -7.0, "upper_mark_eV": -1.4}, "O 2p": {"electrons_per_atom": 5.2, "centre_eV": -2.58, "lower_mark_eV": -6.6, "upper_mark_eV": -0.3}}, "shares_within_0.3_eV_of_the_valence_band_top_percent": {"O 2p": 96, "Si 3p": 2, "the rest": 3}, "shares_within_0.3_eV_of_the_conduction_band_bottom_percent": {"Si 3p": 2, "O 2p": 2, "the rest": 96}, "shares_of_the_highest_filled_state_percent": {"O 2p": 97, "Si 3p": 1, "the rest": 2}, "shares_of_the_lowest_empty_state_percent": {"Si 3p": 1, "the rest": 98}}, "ground_state": {"method": "r²SCAN", "program": "our DFT code", "energy_above_hull_meV_per_atom": 0, "magnetic_order": "none"}, "notes_on_the_results": {"notes": ["The highest energy at which Cs 5p holds most of the states is −5.46 eV, with no empty range between that and the next filled states.", "The rest of the states lies in shells that aren't named, such as most elements' outer s, or in no orbital, as between the atoms. At the conduction-band bottom it is so large that the named shells are a poor description. Most metals' empty p shells aren't projected on, so their neighbours' counts and shares take in part of that weight."]}, "run_times": {"this_property": ["Our DFT code, r²SCAN single point with density of states (36 atoms, 45 k-points, 385-point k-mesh for the density of states): 46 s on 16 vCPUs (AMD EPYC)."]}}